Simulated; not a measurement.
{"formula": "MgSnP", "space_group": "C2/m", "property": "plasma frequency and Fermi velocity", "method": {"name": "r²SCAN+rVV10", "program": "The DFT code and BoltzTraP2 26.3.1", "known_error": "In our tests on 28 metals, its plasma frequencies missed the measured ones by 13% in the median and were mostly too high, most of all in the magnets Fe and FeSn, at 1.7 and 2.6 times the measured."}, "caution": "Some of these results are doubtful; see the notes after them.", "structure": {"cell": {"a": 7.697, "b": 4.456, "c": 9.462, "beta": 105.35}, "sites": [["Mg", "4i", 0.1385, 0, 0.375], ["Sn", "4i", 0.3143, 0, 0.9431], ["P", "4i", 0.2083, 0, 0.6686]], "relaxed_in": "r²SCAN+rVV10", "starting_structure": "a calculated one from the Alexandria database"}, "values": {"plasma_frequency_eV": null, "rms_fermi_velocity_1e5_m_per_s": null, "resistivity_times_mean_free_path_1e-16_ohm_m2": null}, "ground_state": {"method": "r²SCAN+rVV10", "program": "dft", "energy_above_hull_meV_per_atom": 96, "magnetic_order": "none"}, "notes_on_the_results": {"notes": ["BoltzTraP2 interpolated the bands from 15806 irreducible k-points. The sums over the Fermi surface are at 300 K, without spin–orbit coupling. The plasma frequency is Drude's, unscreened. All electrons are taken to have one mean free path λ, which isn't calculated. Correlations that make electrons heavier are left out. The figures below failed a check, so they are only a guide, and aren't given as values.", "The plasma frequency is 0.08 eV at 7° from the normal to the ab plane and 0.16 across that direction, with a root mean square of 0.14. The root-mean-square velocity is 4.67 × 10⁵ m/s. On their own k-mesh, these sums have 0.001 states per eV and atom at the Fermi level.", "The resistivity times λ is 33000 × 10⁻¹⁶ Ω m² at 6° from the normal to the ab plane and 11000 across that direction, with a harmonic mean of 14000. A product of over 999 isn't given as a value, since it is only rough, and the k-mesh's noise can make it far too low.", "With under 0.02 states per eV and atom at the Fermi level the sums are unsure, since the k-meshes may miss or misjudge such small pockets of carriers. The valence and conduction bands overlap by next to nothing, if at all, so the number of carriers depends strongly on the temperature.", "A plasma frequency under 0.2 eV may be mostly the k-mesh's noise.", "The remaining notes are on the crystal's structure and ground state.", "The ground state's bands, in r²SCAN+rVV10, touch or overlap only slightly, and that functional can close a real gap."]}, "run_times": {"this_property": ["r²SCAN+rVV10 single point with band energies, 17 runs (6 atoms, 144 k-points): from 6 s (bands at 320 k-points) to 28 s (bands at 3,162 k-points) on 16 vCPUs, summing to 4.5 min.", "BoltzTraP2, band interpolation and Boltzmann transport, 4 runs (6 atoms, 3 bands): from 3 s (148 irreducible k-points) to 48 s (2,835 irreducible k-points) on 4 vCPUs (AMD EPYC), summing to 63 s.", "BoltzTraP2, band interpolation and Boltzmann transport, 2 runs (6 atoms, 3 bands): 2.9 min (7,453 irreducible k-points) and 16 min (15,806 irreducible k-points) on 32 vCPUs.", "Together these used 11 vCPU-hours."]}}